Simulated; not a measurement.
{"formula": "SeO2", "space_group": "Pmc2_1", "property": "shifts of the vibrations at Γ with pressure", "method": {"name": "harmonic modes at Γ, from force constants by displacements in r²SCAN+rVV10, in cells with 2% less and more volume, with the shape and atoms relaxed", "program": "The DFT code, with our own scripts for the modes and their slopes", "known_error": "In our tests on 14 insulators without moments, half of 62 measured slopes, all under 10 cm⁻¹ per GPa, were met within 0.4, and nine in ten within 1.1."}, "notes": ["A Grüneisen parameter is −d ln ν/d ln V, and a slope is that times the frequency over the bulk modulus, both at zero pressure and 0 K.", "Under 50 cm⁻¹ neither a Grüneisen parameter nor a slope counts as a value, since a small error in the forces can change them much.", "In our tests, two codes' Grüneisen parameters differed by up to 0.15 for lines above 170 cm⁻¹, and mostly by up to 0.4 for those from 90 to 150, and none under 90 was compared. For a line near 90 cm⁻¹ that pressure softens fast, they were −5.9 and −4.4.", "Polar modes are taken at their transverse frequencies.", "The remaining notes are on the crystal's structure and ground state.", "The gap in r²SCAN+rVV10 is typically 20 to 30% too narrow, by our tests."], "values": {"highest_mode_slope_cm-1_per_GPa": -2.6, "highest_mode_gruneisen_parameter": -0.08, "least_gruneisen_parameter_of_modes_from_50_cm-1": -0.12, "modes": [{"frequency_cm-1": 32, "symmetry": "A2", "allowed_in": "Raman", "gruneisen_parameter": null, "slope_cm-1_per_GPa": null, "kinetic_energy_and_motion": "Se 74%, O 26%"}, {"frequency_cm-1": 33, "symmetry": "A1", "allowed_in": "Raman and infrared", "gruneisen_parameter": null, "slope_cm-1_per_GPa": null, "kinetic_energy_and_motion": "Se 73%, O 27%"}, {"frequency_cm-1": 36, "symmetry": "A2", "allowed_in": "Raman", "gruneisen_parameter": null, "slope_cm-1_per_GPa": null, "kinetic_energy_and_motion": "Se 73%, O 27%"}, {"frequency_cm-1": 37, "symmetry": "A1", "allowed_in": "Raman and infrared", "gruneisen_parameter": null, "slope_cm-1_per_GPa": null, "kinetic_energy_and_motion": "Se 70%, O 30%"}, {"frequency_cm-1": 45, "symmetry": "B1", "allowed_in": "Raman and infrared", "gruneisen_parameter": null, "slope_cm-1_per_GPa": null, "kinetic_energy_and_motion": "Se 74%, O 26%"}, {"frequency_cm-1": 52, "symmetry": "B2", "allowed_in": "Raman and infrared", "gruneisen_parameter": 3.4, "slope_cm-1_per_GPa": 6.6, "kinetic_energy_and_motion": "Se 72%, O 28%"}, {"frequency_cm-1": 68, "symmetry": "B2", "allowed_in": "Raman and infrared", "gruneisen_parameter": 2.8, "slope_cm-1_per_GPa": 6.9, "kinetic_energy_and_motion": "Se 68%, O 32%"}, {"frequency_cm-1": 79, "symmetry": "B2", "allowed_in": "Raman and infrared", "gruneisen_parameter": 2.8, "slope_cm-1_per_GPa": 8.0, "kinetic_energy_and_motion": "Se 69%, O 31%"}, {"frequency_cm-1": 107, "symmetry": "A1", "allowed_in": "Raman and infrared", "gruneisen_parameter": 2.7, "slope_cm-1_per_GPa": 10.8, "kinetic_energy_and_motion": "Se 60%, O 40%"}, {"frequency_cm-1": 117, "symmetry": "B1", "allowed_in": "Raman and infrared", "gruneisen_parameter": 2.6, "slope_cm-1_per_GPa": 11.5, "kinetic_energy_and_motion": "O 96%"}, {"frequency_cm-1": 122, "symmetry": "A2", "allowed_in": "Raman", "gruneisen_parameter": 2.5, "slope_cm-1_per_GPa": 11.3, "kinetic_energy_and_motion": "O 97%"}, {"frequency_cm-1": 122, "symmetry": "B2", "allowed_in": "Raman and infrared", "gruneisen_parameter": 2.0, "slope_cm-1_per_GPa": 9.1, "kinetic_energy_and_motion": "Se 58%, O 42%"}, {"frequency_cm-1": 125, "symmetry": "A1", "allowed_in": "Raman and infrared", "gruneisen_parameter": 1.9, "slope_cm-1_per_GPa": 8.9, "kinetic_energy_and_motion": "Se 61%, O 39%"}, {"frequency_cm-1": 138, "symmetry": "B2", "allowed_in": "Raman and infrared", "gruneisen_parameter": 1.5, "slope_cm-1_per_GPa": 7.8, "kinetic_energy_and_motion": "Se 59%, O 41%"}, {"frequency_cm-1": 145, "symmetry": "A2", "allowed_in": "Raman", "gruneisen_parameter": 2.4, "slope_cm-1_per_GPa": 12.7, "kinetic_energy_and_motion": "O 98%"}, {"frequency_cm-1": 145, "symmetry": "A1", "allowed_in": "Raman and infrared", "gruneisen_parameter": 1.7, "slope_cm-1_per_GPa": 9.2, "kinetic_energy_and_motion": "Se 69%, O 31%"}, {"frequency_cm-1": 150, "symmetry": "B1", "allowed_in": "Raman and infrared", "gruneisen_parameter": 2.4, "slope_cm-1_per_GPa": 13.1, "kinetic_energy_and_motion": "O 98%"}, {"frequency_cm-1": 152, "symmetry": "A1", "allowed_in": "Raman and infrared", "gruneisen_parameter": 0.5, "slope_cm-1_per_GPa": 2.9, "kinetic_energy_and_motion": "O 51%, Se 49%"}, {"frequency_cm-1": 170, "symmetry": "B2", "allowed_in": "Raman and infrared", "gruneisen_parameter": 1.09, "slope_cm-1_per_GPa": 6.8, "kinetic_energy_and_motion": "Se 56%, O 44%"}, {"frequency_cm-1": 176, "symmetry": "B2", "allowed_in": "Raman and infrared", "gruneisen_parameter": 0.96, "slope_cm-1_per_GPa": 6.2, "kinetic_energy_and_motion": "Se 61%, O 39%"}, {"frequency_cm-1": 176, "symmetry": "A1", "allowed_in": "Raman and infrared", "gruneisen_parameter": 1.23, "slope_cm-1_per_GPa": 8.0, "kinetic_energy_and_motion": "Se 57%, O 43%"}, {"frequency_cm-1": 187, "symmetry": "B1", "allowed_in": "Raman and infrared", "gruneisen_parameter": 0.24, "slope_cm-1_per_GPa": 1.6, "kinetic_energy_and_motion": "Se 76%, O 24%"}, {"frequency_cm-1": 188, "symmetry": "A2", "allowed_in": "Raman", "gruneisen_parameter": 0.29, "slope_cm-1_per_GPa": 2.0, "kinetic_energy_and_motion": "Se 76%, O 24%"}, {"frequency_cm-1": 192, "symmetry": "A2", "allowed_in": "Raman", "gruneisen_parameter": 0.46, "slope_cm-1_per_GPa": 3.3, "kinetic_energy_and_motion": "Se 75%, O 25%"}, {"frequency_cm-1": 193, "symmetry": "B1", "allowed_in": "Raman and infrared", "gruneisen_parameter": 0.51, "slope_cm-1_per_GPa": 3.7, "kinetic_energy_and_motion": "Se 76%, O 24%"}, {"frequency_cm-1": 244, "symmetry": "A2", "allowed_in": "Raman", "gruneisen_parameter": 0.48, "slope_cm-1_per_GPa": 4.3, "kinetic_energy_and_motion": "O 97%"}, {"frequency_cm-1": 245, "symmetry": "B1", "allowed_in": "Raman and infrared", "gruneisen_parameter": 0.49, "slope_cm-1_per_GPa": 4.5, "kinetic_energy_and_motion": "O 97%"}, {"frequency_cm-1": 257, "symmetry": "A2", "allowed_in": "Raman", "gruneisen_parameter": 0.46, "slope_cm-1_per_GPa": 4.3, "kinetic_energy_and_motion": "O 92%"}, {"frequency_cm-1": 260, "symmetry": "B1", "allowed_in": "Raman and infrared", "gruneisen_parameter": 0.57, "slope_cm-1_per_GPa": 5.5, "kinetic_energy_and_motion": "O 91%"}, {"frequency_cm-1": 263, "symmetry": "B1", "allowed_in": "Raman and infrared", "gruneisen_parameter": 0.29, "slope_cm-1_per_GPa": 2.8, "kinetic_energy_and_motion": "O 84%, Se 16%"}, {"frequency_cm-1": 267, "symmetry": "A1", "allowed_in": "Raman and infrared", "gruneisen_parameter": 0.43, "slope_cm-1_per_GPa": 4.2, "kinetic_energy_and_motion": "O 62%, Se 38%"}, {"frequency_cm-1": 267, "symmetry": "B2", "allowed_in": "Raman and infrared", "gruneisen_parameter": 0.48, "slope_cm-1_per_GPa": 4.8, "kinetic_energy_and_motion": "O 64%, Se 36%"}, {"frequency_cm-1": 270, "symmetry": "A1", "allowed_in": "Raman and infrared", "gruneisen_parameter": 0.45, "slope_cm-1_per_GPa": 4.5, "kinetic_energy_and_motion": "O 65%, Se 35%"}, {"frequency_cm-1": 273, "symmetry": "B2", "allowed_in": "Raman and infrared", "gruneisen_parameter": 0.5, "slope_cm-1_per_GPa": 5.1, "kinetic_energy_and_motion": "O 68%, Se 32%"}, {"frequency_cm-1": 275, "symmetry": "A1", "allowed_in": "Raman and infrared", "gruneisen_parameter": 0.28, "slope_cm-1_per_GPa": 2.8, "kinetic_energy_and_motion": "O 67%, Se 33%"}, {"frequency_cm-1": 277, "symmetry": "A2", "allowed_in": "Raman", "gruneisen_parameter": 0.32, "slope_cm-1_per_GPa": 3.3, "kinetic_energy_and_motion": "O 80%, Se 20%"}, {"frequency_cm-1": 279, "symmetry": "A2", "allowed_in": "Raman", "gruneisen_parameter": 0.5, "slope_cm-1_per_GPa": 5.2, "kinetic_energy_and_motion": "O 87%"}, {"frequency_cm-1": 289, "symmetry": "B1", "allowed_in": "Raman and infrared", "gruneisen_parameter": 0.42, "slope_cm-1_per_GPa": 4.5, "kinetic_energy_and_motion": "O 84%, Se 16%"}, {"frequency_cm-1": 302, "symmetry": "B2", "allowed_in": "Raman and infrared", "gruneisen_parameter": 0.28, "slope_cm-1_per_GPa": 3.1, "kinetic_energy_and_motion": "O 64%, Se 36%"}, {"frequency_cm-1": 303, "symmetry": "B2", "allowed_in": "Raman and infrared", "gruneisen_parameter": 0.31, "slope_cm-1_per_GPa": 3.4, "kinetic_energy_and_motion": "O 69%, Se 31%"}, {"frequency_cm-1": 308, "symmetry": "A1", "allowed_in": "Raman and infrared", "gruneisen_parameter": 0.38, "slope_cm-1_per_GPa": 4.3, "kinetic_energy_and_motion": "O 70%, Se 30%"}, {"frequency_cm-1": 344, "symmetry": "B2", "allowed_in": "Raman and infrared", "gruneisen_parameter": 0.54, "slope_cm-1_per_GPa": 6.8, "kinetic_energy_and_motion": "O 86%"}, {"frequency_cm-1": 345, "symmetry": "A1", "allowed_in": "Raman and infrared", "gruneisen_parameter": 0.51, "slope_cm-1_per_GPa": 6.5, "kinetic_energy_and_motion": "O 85%, Se 15%"}, {"frequency_cm-1": 353, "symmetry": "A1", "allowed_in": "Raman and infrared", "gruneisen_parameter": 0.57, "slope_cm-1_per_GPa": 7.4, "kinetic_energy_and_motion": "O 84%, Se 16%"}, {"frequency_cm-1": 355, "symmetry": "B2", "allowed_in": "Raman and infrared", "gruneisen_parameter": 0.63, "slope_cm-1_per_GPa": 8.2, "kinetic_energy_and_motion": "O 86%"}, {"frequency_cm-1": 493, "symmetry": "B1", "allowed_in": "Raman and infrared", "gruneisen_parameter": 0.32, "slope_cm-1_per_GPa": 5.9, "kinetic_energy_and_motion": "O 95%; stretches Se–O"}, {"frequency_cm-1": 494, "symmetry": "A2", "allowed_in": "Raman", "gruneisen_parameter": 0.32, "slope_cm-1_per_GPa": 5.9, "kinetic_energy_and_motion": "O 96%; stretches Se–O"}, {"frequency_cm-1": 509, "symmetry": "B1", "allowed_in": "Raman and infrared", "gruneisen_parameter": 0.45, "slope_cm-1_per_GPa": 8.5, "kinetic_energy_and_motion": "O 96%; stretches Se–O"}, {"frequency_cm-1": 510, "symmetry": "A2", "allowed_in": "Raman", "gruneisen_parameter": 0.46, "slope_cm-1_per_GPa": 8.6, "kinetic_energy_and_motion": "O 96%; stretches Se–O"}, {"frequency_cm-1": 512, "symmetry": "B1", "allowed_in": "Raman and infrared", "gruneisen_parameter": 0.3, "slope_cm-1_per_GPa": 5.8, "kinetic_energy_and_motion": "O 78%, Se 22%; stretches Se–O"}, {"frequency_cm-1": 515, "symmetry": "A2", "allowed_in": "Raman", "gruneisen_parameter": 0.33, "slope_cm-1_per_GPa": 6.2, "kinetic_energy_and_motion": "O 77%, Se 23%"}, {"frequency_cm-1": 517, "symmetry": "A2", "allowed_in": "Raman", "gruneisen_parameter": 0.34, "slope_cm-1_per_GPa": 6.4, "kinetic_energy_and_motion": "O 77%, Se 23%; stretches Se–O"}, {"frequency_cm-1": 521, "symmetry": "B1", "allowed_in": "Raman and infrared", "gruneisen_parameter": 0.36, "slope_cm-1_per_GPa": 7.0, "kinetic_energy_and_motion": "O 77%, Se 23%"}, {"frequency_cm-1": 575, "symmetry": "A1", "allowed_in": "Raman and infrared", "gruneisen_parameter": 0.26, "slope_cm-1_per_GPa": 5.6, "kinetic_energy_and_motion": "O 75%, Se 25%"}, {"frequency_cm-1": 591, "symmetry": "B2", "allowed_in": "Raman and infrared", "gruneisen_parameter": 0.34, "slope_cm-1_per_GPa": 7.4, "kinetic_energy_and_motion": "O 76%, Se 24%; stretches Se–O"}, {"frequency_cm-1": 592, "symmetry": "A1", "allowed_in": "Raman and infrared", "gruneisen_parameter": 0.33, "slope_cm-1_per_GPa": 7.3, "kinetic_energy_and_motion": "O 76%, Se 24%; stretches Se–O"}, {"frequency_cm-1": 594, "symmetry": "B2", "allowed_in": "Raman and infrared", "gruneisen_parameter": 0.35, "slope_cm-1_per_GPa": 7.8, "kinetic_energy_and_motion": "O 76%, Se 24%; stretches Se–O"}, {"frequency_cm-1": 694, "symmetry": "A1", "allowed_in": "Raman and infrared", "gruneisen_parameter": 0.2, "slope_cm-1_per_GPa": 5.2, "kinetic_energy_and_motion": "O 93%; stretches Se–O"}, {"frequency_cm-1": 706, "symmetry": "A1", "allowed_in": "Raman and infrared", "gruneisen_parameter": 0.09, "slope_cm-1_per_GPa": 2.5, "kinetic_energy_and_motion": "O 91%; stretches Se–O"}, {"frequency_cm-1": 714, "symmetry": "B2", "allowed_in": "Raman and infrared", "gruneisen_parameter": 0.11, "slope_cm-1_per_GPa": 3.0, "kinetic_energy_and_motion": "O 92%; stretches Se–O"}, {"frequency_cm-1": 717, "symmetry": "B2", "allowed_in": "Raman and infrared", "gruneisen_parameter": 0.14, "slope_cm-1_per_GPa": 3.8, "kinetic_energy_and_motion": "O 91%; stretches Se–O"}, {"frequency_cm-1": 891, "symmetry": "A1", "allowed_in": "Raman and infrared", "gruneisen_parameter": -0.12, "slope_cm-1_per_GPa": -3.9, "kinetic_energy_and_motion": "O 85%; stretches Se–O"}, {"frequency_cm-1": 913, "symmetry": "B2", "allowed_in": "Raman and infrared", "gruneisen_parameter": -0.05, "slope_cm-1_per_GPa": -1.8, "kinetic_energy_and_motion": "O 85%; stretches Se–O"}, {"frequency_cm-1": 916, "symmetry": "B2", "allowed_in": "Raman and infrared", "gruneisen_parameter": -0.08, "slope_cm-1_per_GPa": -2.7, "kinetic_energy_and_motion": "O 85%, Se 15%; stretches Se–O"}, {"frequency_cm-1": 919, "symmetry": "A1", "allowed_in": "Raman and infrared", "gruneisen_parameter": -0.05, "slope_cm-1_per_GPa": -1.7, "kinetic_energy_and_motion": "O 86%; stretches Se–O"}, {"frequency_cm-1": 921, "symmetry": "A1", "allowed_in": "Raman and infrared", "gruneisen_parameter": -0.07, "slope_cm-1_per_GPa": -2.3, "kinetic_energy_and_motion": "O 86%; stretches Se–O"}, {"frequency_cm-1": 932, "symmetry": "B2", "allowed_in": "Raman and infrared", "gruneisen_parameter": -0.08, "slope_cm-1_per_GPa": -2.7, "kinetic_energy_and_motion": "O 85%, Se 15%; stretches Se–O"}, {"frequency_cm-1": 932, "symmetry": "A1", "allowed_in": "Raman and infrared", "gruneisen_parameter": -0.08, "slope_cm-1_per_GPa": -2.8, "kinetic_energy_and_motion": "O 85%, Se 15%; stretches Se–O"}, {"frequency_cm-1": 933, "symmetry": "B2", "allowed_in": "Raman and infrared", "gruneisen_parameter": -0.08, "slope_cm-1_per_GPa": -2.6, "kinetic_energy_and_motion": "O 85%; stretches Se–O"}], "bulk_modulus_GPa": 27, "percent_change_of_axes_for_1_percent_of_volume": {"a": 0.13, "b": 0.17, "c": 0.7}}, "structure": {"cell": {"a": 5.081, "b": 4.496, "c": 14.602}, "sites": [["Se", "2a", 0, 0.0252, 0], ["Se", "2a", 0, 0.4576, 0.2522], ["Se", "2b", 0.5, 0.1651, 0.6892], ["Se", "2b", 0.5, 0.4123, 0.9418], ["O", "2a", 0, 0.1024, 0.2321], ["O", "2a", 0, 0.3264, 0.474], ["O", "2b", 0.5, 0.0254, 0.5864], ["O", "2b", 0.5, 0.4428, 0.3397], ["O", "4c", 0.249, 0.4409, 0.669], ["O", "4c", 0.2502, 0.1366, 0.9195]], "relaxed_in": "r²SCAN+rVV10", "starting_structure": "a calculated one from the Materials Project"}, "ground_state": {"method": "r²SCAN+rVV10", "program": "dft", "energy_above_hull_meV_per_atom": 0, "magnetic_order": "none"}, "notes_on_the_results": {"notes": ["A separate calculation of its harmonic spectrum, by frozen waves, found no imaginary mode at its own wavevectors."]}, "run_times": {"this_property": ["r²SCAN+rVV10 relaxation in a fixed cell, 8 runs (24 atoms, 120 k-points): from 12 s (1 step) to 67 s (7 steps) on 16 vCPUs (AMD EPYC), summing to 5.2 min.", "r²SCAN+rVV10 finite-difference Γ-point phonons with their ground state, 3 runs (24 atoms, 32 k-points): 3.3 to 4.0 min each on 16 vCPUs (AMD EPYC), summing to 11 min.", "Together these used 4.2 vCPU-hours."]}}